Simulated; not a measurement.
{"material": "amorphous Ga₀.₆Nb₀.₄O₁.₉ on Si", "family": "amorphous insulators on silicon, germanium and other cubic channels", "design": {"channel": "Si", "host": "Ga", "guest": "Nb", "share": 0.4, "nitrogen": 0}, "what": "one periodic stack of amorphous Ga₀.₆Nb₀.₄O₁.₉ and Si(001), with two interfaces", "formula": "Ga25Nb17O96Si88", "method": "A stack is periodic, with two abrupt interfaces on Si(001), and has no native oxide, interlayer, hydrogen or fixed charge. The insulator has just enough extra anions to take the electrons of the faces' cut bonds. The insulator was melted and quenched between the faces by the learned potential PET-MAD, with every mass set to 25 u, under restraints that keep the channel whole, its back bonds free of anions, the anions apart and the film unpolarised. Then r²SCAN relaxed it for up to about eight steps at one k-point, with the channel's inner planes held, and lined up the two sides by the potentials at their atoms. The insulator's edges are medians over 6 cells of the glass alone, which PET-MAD quenched and r²SCAN relaxed. They are from PBE0 with 1/ε∞ of exact exchange, in one snapshot of PET-MAD's zero-point and 300 K vibrations. The channel's edges are HSE06's at r²SCAN's lattice, with the valence edge raised as spin–orbit coupling raises r²SCAN's. The code is our DFT code, but for the channel's lattice and spin–orbit shift and the glass's ε∞, which are VASP's.", "check_against_measurements": {"summary": "This method failed its check, against internal photoemission from one group on 12 channels and photoemission from seven groups on silicon. Between channels, a change in the insulator's conduction edge over the channel's valence edge was 0.68 eV off (root mean square), where 0.5 was allowed and predicting no change gives 0.70. A change of insulator was 0.69 eV off for electrons, against 0.64, and 0.87 for holes, against 0.92. Without silica, both were about twice as far off as predicting no change. Against internal photoemission, the conduction edges of insulators other than silica lay 0.5 eV too low on silicon, on average, and 0.5 eV too high on germanium. Barriers for holes were 0.7 eV too high on average, and Al₂O₃'s and HfO₂'s on silicon 0.9 to 2.3 eV too high. Nine of the alloy channels weren't compared, SiGe among them. The channel's gap, which the barrier for electrons subtracts, is unchecked, as are the density, the permittivity and the bonds.", "properties": {}}, "caveats": ["The potential feels no long-range field, and it sets where the ions near the interface end up, and so the interface's dipole. Melting eight pairs again in r²SCAN moved their mean barriers by up to 0.7 eV, and the standard errors leave that out.", "A stack has a gap if r²SCAN gives it over 0.3 eV at its one k-point. The others are averaged in, and the mean is unsound if they are the majority.", "By our own rule, a cell is partly crystallised if its cations' strongest Bragg peak is over half a perfect crystal's. Glassy ones have 0.15 to 0.4 of it, and some lie between.", "The hybrid's gaps of these glasses can miss those of real films by about 2 eV either way. Silica's is 9.9 eV against a measured 8.9 (Afanas'ev and Stesmans, 2000)."], "this_stack": {"electron_barrier_ev": null, "hole_barrier_ev": null, "r2scan_gap_at_one_k_point_ev": 0.224}, "mean_of_all_stacks": {"electron_barrier_ev": null, "hole_barrier_ev": null, "percent_with_a_gap": 30.0}, "partly_crystallised": false, "strongest_bragg_peak_of_the_cations": 0.24, "mean_atom_of_the_channel_faces": {"bonds_to_insulator_anions": 2.0, "bonds_to_insulator_cations": 0.0, "bonds_along_the_face": 0.0, "share_with_under_four_bonds": 0.0}, "largest_force_left_ev_angstrom": 0.064, "quench_ps": 14.7, "structure_from_learned_potential": {"lattice_angstrom": [[10.88, 0.0, 0.0], [0.0, 10.88, 0.0], [0.0, 0.0, 33.781]], "sites_fractional": [["Si", 0.9785, 0.9671, 0.4085], ["Si", 0.2574, 0.2847, 0.405], ["Si", 0.9905, 0.5127, 0.4053], ["Si", 0.3031, 0.7866, 0.4076], ["Si", 0.4917, 0.0005, 0.393], ["Si", 0.7013, 0.1924, 0.4081], ["Si", 0.4838, 0.4728, 0.408], ["Si", 0.7549, 0.7796, 0.4011], ["Si", 0.1183, 0.3884, 0.3634], ["Si", 0.358, 0.1346, 0.3621], ["Si", 0.1304, 0.8685, 0.3681], ["Si", 0.3864, 0.6278, 0.3664], ["Si", 0.6215, 0.3607, 0.3671], ["Si", 0.8721, 0.1174, 0.3678], ["Si", 0.6239, 0.8785, 0.3565], ["Si", 0.8621, 0.6259, 0.3637], ["Si", 0.9969, 0.2497, 0.3253], ["Si", 0.2417, 0.9979, 0.3234], ["Si", 0.0003, 0.7478, 0.3246], ["Si", 0.2528, 0.5064, 0.3239], ["Si", 0.496, 0.2494, 0.3226], ["Si", 0.7557, 0.0043, 0.3211], ["Si", 0.5001, 0.7454, 0.3211], ["Si", 0.7431, 0.4933, 0.3244], ["Si", 0.125, 0.125, 0.2818], ["Si", 0.375, 0.375, 0.2818], ["Si", 0.125, 0.625, 0.2818], ["Si", 0.375, 0.875, 0.2818], ["Si", 0.625, 0.125, 0.2818], ["Si", 0.875, 0.375, 0.2818], ["Si", 0.625, 0.625, 0.2818], ["Si", 0.875, 0.875, 0.2818], ["Si", 0.0, 0.0, 0.2415], ["Si", 0.25, 0.25, 0.2415], ["Si", 0.0, 0.5, 0.2415], ["Si", 0.25, 0.75, 0.2415], ["Si", 0.5, 0.0, 0.2415], ["Si", 0.75, 0.25, 0.2415], ["Si", 0.5, 0.5, 0.2415], ["Si", 0.75, 0.75, 0.2415], ["Si", 0.125, 0.375, 0.2013], ["Si", 0.375, 0.125, 0.2013], ["Si", 0.125, 0.875, 0.2013], ["Si", 0.375, 0.625, 0.2013], ["Si", 0.625, 0.375, 0.2013], ["Si", 0.875, 0.125, 0.2013], ["Si", 0.625, 0.875, 0.2013], ["Si", 0.875, 0.625, 0.2013], ["Si", 0.0, 0.25, 0.161], ["Si", 0.25, 0.0, 0.161], ["Si", 0.0, 0.75, 0.161], ["Si", 0.25, 0.5, 0.161], ["Si", 0.5, 0.25, 0.161], ["Si", 0.75, 0.0, 0.161], ["Si", 0.5, 0.75, 0.161], ["Si", 0.75, 0.5, 0.161], ["Si", 0.125, 0.125, 0.1208], ["Si", 0.375, 0.375, 0.1208], ["Si", 0.125, 0.625, 0.1208], ["Si", 0.375, 0.875, 0.1208], ["Si", 0.625, 0.125, 0.1208], ["Si", 0.875, 0.375, 0.1208], ["Si", 0.625, 0.625, 0.1208], ["Si", 0.875, 0.875, 0.1208], ["Si", 0.0031, 0.9985, 0.082], ["Si", 0.2547, 0.2459, 0.0826], ["Si", 0.9977, 0.5022, 0.0788], ["Si", 0.2493, 0.7503, 0.0794], ["Si", 0.5006, 0.9986, 0.0788], ["Si", 0.7494, 0.2507, 0.0816], ["Si", 0.4946, 0.5033, 0.0809], ["Si", 0.7517, 0.7469, 0.0789], ["Si", 0.1339, 0.3726, 0.0441], ["Si", 0.3706, 0.1229, 0.0393], ["Si", 0.1229, 0.8754, 0.0397], ["Si", 0.374, 0.6286, 0.0381], ["Si", 0.6181, 0.3714, 0.0434], ["Si", 0.8792, 0.127, 0.0442], ["Si", 0.6289, 0.876, 0.038], ["Si", 0.8664, 0.6149, 0.0346], ["Si", 0.0302, 0.2248, 0.0069], ["Si", 0.2308, 0.0152, 0.9979], ["Si", 0.9628, 0.7851, 0.0021], ["Si", 0.2625, 0.4821, 0.0005], ["Si", 0.4726, 0.2757, 0.0025], ["Si", 0.7691, 0.0029, 0.0013], ["Si", 0.5316, 0.721, 0.999], ["Si", 0.7148, 0.4894, 0.9955], ["O", 0.9, 0.0051, 0.5285], ["O", 0.8062, 0.9545, 0.6076], ["O", 0.8457, 0.2397, 0.902], ["O", 0.3981, 0.1224, 0.5539], ["O", 0.5384, 0.4041, 0.8075], ["O", 0.2619, 0.0859, 0.8087], ["Nb", 0.301, 0.7016, 0.5474], ["Ga", 0.7665, 0.0621, 0.6977], ["O", 0.0579, 0.8693, 0.6185], ["Ga", 0.4897, 0.4856, 0.5032], ["O", 0.8259, 0.4128, 0.5143], ["O", 0.2926, 0.9708, 0.9568], ["O", 0.3985, 0.9848, 0.7466], ["O", 0.1513, 0.7249, 0.521], ["O", 0.1793, 0.5132, 0.9611], ["Nb", 0.158, 0.5129, 0.8132], ["O", 0.4815, 0.5521, 0.7444], ["O", 0.1462, 0.0497, 0.5383], ["O", 0.2432, 0.74, 0.9133], ["O", 0.5156, 0.2429, 0.7492], ["Nb", 0.9419, 0.8623, 0.7422], ["O", 0.5725, 0.3491, 0.8928], ["Nb", 0.9317, 0.117, 0.7748], ["Ga", 0.8827, 0.5583, 0.7618], ["O", 0.0373, 0.0051, 0.4504], ["O", 0.7034, 0.8556, 0.5262], ["Ga", 0.0736, 0.9136, 0.8414], ["O", 0.4289, 0.8258, 0.8774], ["O", 0.0703, 0.7714, 0.7232], ["O", 0.8629, 0.8718, 0.4177], ["O", 0.8198, 0.1113, 0.8283], ["O", 0.0889, 0.4981, 0.4966], ["O", 0.2234, 0.6074, 0.7671], ["O", 0.7011, 0.8693, 0.8481], ["O", 0.9208, 0.4211, 0.4354], ["O", 0.0286, 0.2042, 0.8129], ["Ga", 0.2361, 0.185, 0.5595], ["O", 0.8893, 0.5831, 0.5667], ["O", 0.6251, 0.6084, 0.9865], ["Nb", 0.3754, 0.9652, 0.8022], ["Ga", 0.677, 0.0319, 0.8444], ["O", 0.283, 0.7268, 0.4507], ["Ga", 0.298, 0.7221, 0.8586], ["O", 0.0784, 0.2989, 0.8809], ["O", 0.735, 0.4328, 0.6033], ["O", 0.9934, 0.5268, 0.9135], ["Ga", 0.2231, 0.5138, 0.6322], ["O", 0.4489, 0.7958, 0.5308], ["Ga", 0.1499, 0.9646, 0.5889], ["O", 0.8567, 0.7004, 0.6428], ["O", 0.5534, 0.3564, 0.5374], ["Ga", 0.9443, 0.1707, 0.863], ["O", 0.5056, 0.2273, 0.9568], ["Nb", 0.0821, 0.3815, 0.9291], ["O", 0.4039, 0.8991, 0.4163], ["Ga", 0.0279, 0.0674, 0.4993], ["O", 0.1926, 0.1229, 0.6092], ["Nb", 0.8874, 0.5495, 0.6211], ["O", 0.384, 0.3943, 0.9899], ["Ga", 0.2269, 0.2333, 0.6498], ["O", 0.3663, 0.4519, 0.8925], ["O", 0.2777, 0.6235, 0.5946], ["O", 0.3391, 0.166, 0.6843], ["Nb", 0.7605, 0.9954, 0.5579], ["O", 0.336, 0.1984, 0.8746], ["O", 0.1568, 0.6028, 0.8608], ["O", 0.8651, 0.9203, 0.6891], ["O", 0.9925, 0.5165, 0.8015], ["O", 0.9864, 0.3045, 0.9675], ["Ga", 0.9412, 0.5408, 0.5174], ["O", 0.4867, 0.7833, 0.9589], ["Nb", 0.9444, 0.3389, 0.6978], ["Ga", 0.154, 0.6453, 0.4716], ["O", 0.0634, 0.6241, 0.4272], ["O", 0.3653, 0.5845, 0.8294], ["O", 0.368, 0.3807, 0.4168], ["Nb", 0.696, 0.2271, 0.9264], ["O", 0.2188, 0.36, 0.8172], ["O", 0.5386, 0.5007, 0.4523], ["Ga", 0.3937, 0.6445, 0.7779], ["O", 0.7265, 0.3883, 0.9604], ["O", 0.8657, 0.8929, 0.9881], ["O", 0.6275, 0.5805, 0.525], ["O", 0.2449, 0.5731, 0.6815], ["Ga", 0.1412, 0.3326, 0.4905], ["O", 0.9978, 0.5027, 0.7222], ["Ga", 0.7045, 0.4417, 0.5504], ["O", 0.9017, 0.2702, 0.746], ["Nb", 0.5558, 0.1982, 0.5688], ["O", 0.0465, 0.5083, 0.6291], ["O", 0.7221, 0.1721, 0.5538], ["O", 0.6019, 0.3842, 0.6922], ["Nb", 0.073, 0.6842, 0.911], ["O", 0.974, 0.9206, 0.7967], ["O", 0.7303, 0.1025, 0.9672], ["Ga", 0.3681, 0.8483, 0.9297], ["O", 0.3529, 0.563, 0.5173], ["Ga", 0.5677, 0.7792, 0.8463], ["O", 0.5968, 0.6155, 0.8593], ["O", 0.7416, 0.2223, 0.4533], ["O", 0.2927, 0.8778, 0.5798], ["Ga", 0.8654, 0.3117, 0.4715], ["O", 0.8525, 0.7234, 0.7575], ["O", 0.1967, 0.2504, 0.4471], ["O", 0.7893, 0.0304, 0.7515], ["Ga", 0.1859, 0.2004, 0.8421], ["O", 0.5914, 0.0895, 0.4169], ["O", 0.577, 0.0089, 0.5728], ["Nb", 0.4643, 0.1168, 0.7163], ["O", 0.2372, 0.3232, 0.5332], ["O", 0.0243, 0.7408, 0.9607], ["O", 0.5726, 0.2425, 0.6197], ["Ga", 0.6949, 0.3308, 0.6497], ["Ga", 0.1359, 0.614, 0.7167], ["O", 0.0837, 0.2717, 0.6788], ["O", 0.1191, 0.1145, 0.9903], ["O", 0.5157, 0.0312, 0.8214], ["Ga", 0.4293, 0.9429, 0.5562], ["Nb", 0.5107, 0.4714, 0.8557], ["O", 0.5993, 0.0586, 0.689], ["O", 0.2798, 0.3616, 0.6222], ["O", 0.6367, 0.112, 0.8916], ["O", 0.0093, 0.7966, 0.8772], ["O", 0.6725, 0.7448, 0.4418], ["Nb", 0.5833, 0.4162, 0.7458], ["O", 0.2342, 0.2913, 0.9407], ["O", 0.4603, 0.7872, 0.7984], ["O", 0.0771, 0.0595, 0.8691], ["O", 0.9975, 0.2361, 0.496], ["Nb", 0.3862, 0.295, 0.9144], ["O", 0.8089, 0.2133, 0.6743], ["O", 0.2312, 0.8503, 0.8279], ["O", 0.8343, 0.4395, 0.6665], ["Nb", 0.6999, 0.716, 0.4958], ["Ga", 0.9098, 0.8611, 0.6393], ["O", 0.0281, 0.0423, 0.738], ["O", 0.7402, 0.4703, 0.7586], ["O", 0.8581, 0.6695, 0.4923]]}, "structure_after_r2scan": {"lattice_angstrom": [[10.88, 0.0, 0.0], [0.0, 10.88, 0.0], [0.0, 0.0, 33.781]], "sites_fractional": [["Si", 0.9792, 0.9677, 0.4057], ["Si", 0.2591, 0.2879, 0.4025], ["Si", 0.9914, 0.5162, 0.4038], ["Si", 0.3058, 0.7901, 0.4053], ["Si", 0.4932, 0.0045, 0.3911], ["Si", 0.7045, 0.1932, 0.4062], ["Si", 0.486, 0.4732, 0.4057], ["Si", 0.7533, 0.7844, 0.3996], ["Si", 0.1187, 0.3912, 0.3625], ["Si", 0.3581, 0.1372, 0.3613], ["Si", 0.1316, 0.8688, 0.3671], ["Si", 0.3892, 0.6298, 0.3658], ["Si", 0.6229, 0.3599, 0.3663], ["Si", 0.8737, 0.1189, 0.3669], ["Si", 0.6241, 0.882, 0.355], ["Si", 0.8593, 0.6274, 0.3637], ["Si", 0.998, 0.251, 0.3246], ["Si", 0.2427, 0.9986, 0.3228], ["Si", 0.0003, 0.7479, 0.3242], ["Si", 0.2546, 0.508, 0.3233], ["Si", 0.4966, 0.2497, 0.3219], ["Si", 0.7576, 0.0061, 0.3202], ["Si", 0.5014, 0.7466, 0.3203], ["Si", 0.7434, 0.4934, 0.3238], ["Si", 0.125, 0.125, 0.2818], ["Si", 0.375, 0.375, 0.2818], ["Si", 0.125, 0.625, 0.2818], ["Si", 0.375, 0.875, 0.2818], ["Si", 0.625, 0.125, 0.2818], ["Si", 0.875, 0.375, 0.2818], ["Si", 0.625, 0.625, 0.2818], ["Si", 0.875, 0.875, 0.2818], ["Si", 0.0, 0.0, 0.2415], ["Si", 0.25, 0.25, 0.2415], ["Si", 0.0, 0.5, 0.2415], ["Si", 0.25, 0.75, 0.2415], ["Si", 0.5, 0.0, 0.2415], ["Si", 0.75, 0.25, 0.2415], ["Si", 0.5, 0.5, 0.2415], ["Si", 0.75, 0.75, 0.2415], ["Si", 0.125, 0.375, 0.2013], ["Si", 0.375, 0.125, 0.2013], ["Si", 0.125, 0.875, 0.2013], ["Si", 0.375, 0.625, 0.2013], ["Si", 0.625, 0.375, 0.2013], ["Si", 0.875, 0.125, 0.2013], ["Si", 0.625, 0.875, 0.2013], ["Si", 0.875, 0.625, 0.2013], ["Si", 0.0, 0.25, 0.161], ["Si", 0.25, 0.0, 0.161], ["Si", 0.0, 0.75, 0.161], ["Si", 0.25, 0.5, 0.161], ["Si", 0.5, 0.25, 0.161], ["Si", 0.75, 0.0, 0.161], ["Si", 0.5, 0.75, 0.161], ["Si", 0.75, 0.5, 0.161], ["Si", 0.125, 0.125, 0.1208], ["Si", 0.375, 0.375, 0.1208], ["Si", 0.125, 0.625, 0.1208], ["Si", 0.375, 0.875, 0.1208], ["Si", 0.625, 0.125, 0.1208], ["Si", 0.875, 0.375, 0.1208], ["Si", 0.625, 0.625, 0.1208], ["Si", 0.875, 0.875, 0.1208], ["Si", 0.0043, 0.9979, 0.0815], ["Si", 0.2554, 0.2457, 0.082], ["Si", 0.9992, 0.5017, 0.0783], ["Si", 0.2499, 0.7497, 0.079], ["Si", 0.5018, 0.9975, 0.0783], ["Si", 0.7504, 0.2499, 0.0814], ["Si", 0.4953, 0.5018, 0.0806], ["Si", 0.7523, 0.7466, 0.0783], ["Si", 0.1356, 0.3733, 0.0428], ["Si", 0.3726, 0.1227, 0.0382], ["Si", 0.1241, 0.8744, 0.0385], ["Si", 0.3756, 0.6282, 0.0372], ["Si", 0.6203, 0.3708, 0.0427], ["Si", 0.8812, 0.1278, 0.0434], ["Si", 0.6301, 0.8752, 0.0368], ["Si", 0.8689, 0.6153, 0.0336], ["Si", 0.0338, 0.2242, 0.006], ["Si", 0.2319, 0.0157, 0.9973], ["Si", 0.9653, 0.7839, 0.0003], ["Si", 0.2667, 0.4805, 0.9992], ["Si", 0.4754, 0.2762, 0.0017], ["Si", 0.774, 0.0006, 0.0009], ["Si", 0.5341, 0.719, 0.9979], ["Si", 0.7173, 0.4899, 0.9955], ["O", 0.9295, 0.0042, 0.529], ["O", 0.8252, 0.9457, 0.6054], ["O", 0.8534, 0.2372, 0.9003], ["O", 0.4311, 0.1216, 0.5425], ["O", 0.56, 0.4145, 0.8045], ["O", 0.2732, 0.0859, 0.8072], ["Nb", 0.3211, 0.7062, 0.5407], ["Ga", 0.7893, 0.0677, 0.6938], ["O", 0.0889, 0.8952, 0.6163], ["Ga", 0.4978, 0.476, 0.5004], ["O", 0.8304, 0.4127, 0.5126], ["O", 0.2935, 0.9711, 0.9558], ["O", 0.4175, 0.9942, 0.7448], ["O", 0.1668, 0.728, 0.519], ["O", 0.1867, 0.5113, 0.9583], ["Nb", 0.1852, 0.5114, 0.8109], ["O", 0.5135, 0.5644, 0.7417], ["O", 0.1719, 0.0565, 0.5316], ["O", 0.2478, 0.7412, 0.9114], ["O", 0.5377, 0.252, 0.744], ["Nb", 0.9799, 0.8608, 0.7367], ["O", 0.5859, 0.3515, 0.8908], ["Nb", 0.9453, 0.1146, 0.773], ["Ga", 0.9134, 0.5563, 0.7559], ["O", 0.0411, 0.0065, 0.4474], ["O", 0.7235, 0.8632, 0.5217], ["Ga", 0.0843, 0.9096, 0.8392], ["O", 0.4344, 0.8283, 0.8765], ["O", 0.1114, 0.7742, 0.7193], ["O", 0.8635, 0.8734, 0.4162], ["O", 0.8321, 0.1065, 0.8265], ["O", 0.0924, 0.5034, 0.4948], ["O", 0.253, 0.5985, 0.7625], ["O", 0.7089, 0.8735, 0.8487], ["O", 0.9246, 0.4268, 0.4358], ["O", 0.0369, 0.2053, 0.8112], ["Ga", 0.2717, 0.1876, 0.5497], ["O", 0.9078, 0.5933, 0.5618], ["O", 0.6256, 0.6055, 0.9842], ["Nb", 0.3893, 0.9679, 0.8002], ["Ga", 0.6866, 0.0365, 0.845], ["O", 0.2862, 0.7336, 0.4493], ["Ga", 0.3065, 0.7236, 0.8573], ["O", 0.0874, 0.2929, 0.8795], ["O", 0.756, 0.4439, 0.6002], ["O", 0.0043, 0.5227, 0.9089], ["Ga", 0.2511, 0.5188, 0.6253], ["O", 0.4843, 0.7955, 0.521], ["Ga", 0.1816, 0.9741, 0.5821], ["O", 0.9038, 0.7033, 0.6395], ["O", 0.568, 0.3517, 0.5347], ["Ga", 0.9542, 0.1706, 0.8618], ["O", 0.5134, 0.2292, 0.9556], ["Nb", 0.0887, 0.3787, 0.9282], ["O", 0.4054, 0.9033, 0.4145], ["Ga", 0.0444, 0.0729, 0.4954], ["O", 0.2379, 0.1292, 0.601], ["Nb", 0.918, 0.5536, 0.6152], ["O", 0.3876, 0.3935, 0.9866], ["Ga", 0.2605, 0.2378, 0.6427], ["O", 0.3765, 0.4472, 0.8884], ["O", 0.3067, 0.6316, 0.5885], ["O", 0.3679, 0.1694, 0.6789], ["Nb", 0.7853, 0.9906, 0.5552], ["O", 0.3462, 0.1945, 0.8742], ["O", 0.171, 0.6024, 0.8581], ["O", 0.8903, 0.9234, 0.6867], ["O", 0.0233, 0.5189, 0.7953], ["O", 0.9905, 0.3024, 0.9656], ["Ga", 0.9365, 0.5467, 0.5102], ["O", 0.4897, 0.7782, 0.9569], ["Nb", 0.9763, 0.3364, 0.6923], ["Ga", 0.1601, 0.6473, 0.4693], ["O", 0.0655, 0.6274, 0.4258], ["O", 0.378, 0.5862, 0.8268], ["O", 0.3679, 0.3849, 0.4161], ["Nb", 0.7062, 0.2285, 0.927], ["O", 0.2349, 0.3551, 0.8159], ["O", 0.5461, 0.5011, 0.4498], ["Ga", 0.4182, 0.6465, 0.7763], ["O", 0.733, 0.3894, 0.9595], ["O", 0.8695, 0.8924, 0.9855], ["O", 0.6243, 0.5798, 0.5246], ["O", 0.2699, 0.5798, 0.6744], ["Ga", 0.1463, 0.3394, 0.4872], ["O", 0.0287, 0.5029, 0.716], ["Ga", 0.7114, 0.4508, 0.5485], ["O", 0.9426, 0.2698, 0.7408], ["Nb", 0.5845, 0.195, 0.5651], ["O", 0.0769, 0.5058, 0.6184], ["O", 0.7471, 0.1682, 0.5493], ["O", 0.6323, 0.3969, 0.6891], ["Nb", 0.0792, 0.6817, 0.9092], ["O", 0.9913, 0.9216, 0.7924], ["O", 0.7373, 0.1008, 0.9659], ["Ga", 0.3709, 0.849, 0.9297], ["O", 0.3647, 0.5672, 0.5109], ["Ga", 0.5764, 0.7823, 0.8481], ["O", 0.6043, 0.6184, 0.8598], ["O", 0.7464, 0.2222, 0.4516], ["O", 0.3208, 0.8827, 0.5689], ["Ga", 0.87, 0.3109, 0.47], ["O", 0.8875, 0.7218, 0.7497], ["O", 0.1956, 0.2507, 0.4442], ["O", 0.796, 0.062, 0.7483], ["Ga", 0.1959, 0.1974, 0.8419], ["O", 0.5938, 0.0911, 0.4156], ["O", 0.6, 0.0079, 0.5713], ["Nb", 0.4876, 0.121, 0.7132], ["O", 0.2621, 0.3288, 0.525], ["O", 0.0244, 0.7386, 0.9578], ["O", 0.6045, 0.246, 0.6156], ["Ga", 0.7218, 0.3402, 0.6462], ["Ga", 0.1684, 0.6105, 0.713], ["O", 0.1137, 0.2712, 0.6708], ["O", 0.1214, 0.1153, 0.9879], ["O", 0.5269, 0.0355, 0.82], ["Ga", 0.4622, 0.9439, 0.5469], ["Nb", 0.5252, 0.4709, 0.8545], ["O", 0.6213, 0.061, 0.6857], ["O", 0.316, 0.369, 0.617], ["O", 0.6427, 0.1174, 0.8907], ["O", 0.0179, 0.7913, 0.8735], ["O", 0.6631, 0.7547, 0.4393], ["Nb", 0.6099, 0.4244, 0.743], ["O", 0.2407, 0.2896, 0.9382], ["O", 0.4759, 0.7916, 0.7976], ["O", 0.0864, 0.056, 0.866], ["O", 0.0052, 0.2399, 0.4948], ["Nb", 0.3946, 0.2941, 0.9136], ["O", 0.8352, 0.2165, 0.6697], ["O", 0.2417, 0.8486, 0.8246], ["O", 0.8683, 0.4401, 0.6609], ["Nb", 0.6781, 0.7239, 0.4934], ["Ga", 0.9412, 0.8678, 0.6362], ["O", 0.0417, 0.0406, 0.7343], ["O", 0.7699, 0.4701, 0.7551], ["O", 0.8334, 0.6639, 0.4884]]}, "definitions": "The barrier for holes is the channel's valence edge less the insulator's, and that for electrons is the insulator's conduction edge less the channel's. By our own rule, the glass's valence edge passes over one filled level for every 20 anions, which in oxides usually puts it 0.2 to 0.7 eV under the highest, and with nitrogen can put it further. Its conduction edge passes over up to as many empty levels that are spread over fewer than ten atoms.", "notes_on_the_results": {"why_null": "Most of this design's stacks have no gap, so charge can cross their interfaces and pin the line-up. The mean barriers are left null, as are those of each stack with no gap."}, "run_times": ["r²SCAN and HSE06 on the channel's crystal in our DFT code (8 atoms): 26 s on 16 vCPUs (Intel Xeon).", "melt, quench and vibrations of the glass with PET-MAD, 6 runs (110 atoms): 2,118 to 2,703 s each on 4 vCPUs (AMD EPYC).", "r²SCAN relaxation of the glass in our DFT code, 6 runs (110 atoms): 186 to 774 s each on 16 vCPUs (AMD EPYC, Intel Xeon).", "levels of the glass in our DFT code, once with HSE06 and twice with dielectric-dependent PBE0, 6 runs (110 atoms): 382 to 676 s each on 16 vCPUs (AMD EPYC, Intel Xeon).", "melt and quench of the insulator on the channel with PET-MAD, 10 runs (226 atoms): 1,170 to 1,591 s each on 16 vCPUs (AMD EPYC).", "r²SCAN relaxation of the stack in our DFT code, 10 runs (226 atoms): 183 to 488 s each on 16 vCPUs (AMD EPYC, Intel Xeon)."]}